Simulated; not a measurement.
{"formula": "LaAgTeSe", "space_group": "R-3m", "property": "spin–orbit splittings at the band edges", "method": {"name": "r²SCAN with spin–orbit coupling", "program": "dft", "known_error": "In our tests on 11 semiconductors with no atom heavier than tellurium, r²SCAN's split-off energies were typically 5% under the measured ones (in Carrier and Wei, arXiv:cond-mat/0403409), while its gaps are usually too narrow, and its spin splittings have had only one test against measurement (Sakano et al., arXiv:1205.3005)."}, "notes": ["The bands, and so the gap, were made self-consistent with spin–orbit coupling, with no atom moved.", "The crystal has an inversion, which with time reversal keeps every level twofold, so no band's spins are split.", "Coordinates of k are in the reciprocal axes of the conventional cell.", "The remaining notes are on the crystal's structure and ground state.", "r²SCAN+rVV10 puts Cu's and Ag's filled d levels too high, so such a compound's gap is typically 0.6 to 1.1 eV too narrow, and can close.", "With spin–orbit coupling a gap in r²SCAN+rVV10 is usually too narrow, so it needn't be nearer the real one than the gap without."], "values": {"r²SCAN_gap_without_the_coupling_eV": 1.79, "r²SCAN_gap_with_the_coupling_eV": 1.65, "valence_top_at": "Γ", "conduction_bottom_at": "zone-boundary point k = (0, 0, 1.5)", "valence_spin_splitting_meV": 0, "valence_spin_splitting_coefficient_α_eV_Å": 0, "conduction_spin_splitting_meV": 0, "conduction_spin_splitting_coefficient_α_eV_Å": 0}, "structure": {"cell": {"a": 4.775, "c": 35.487}, "sites": [["Ag", "6c", 0, 0, 0.1947], ["La", "6c", 0, 0, 0.3899], ["Te", "6c", 0, 0, 0.1136], ["Se", "6c", 0, 0, 0.303]], "relaxed_in": "r²SCAN+rVV10", "starting_structure": "a calculated one from the Alexandria database"}, "ground_state": {"method": "r²SCAN+rVV10", "program": "dft", "energy_above_hull_meV_per_atom": 54, "magnetic_order": "none"}, "notes_on_the_results": {"notes": ["Without the coupling, neither edge is a threefold level that lies clear of the other bands, so no split-off energy is given.", "The remaining notes are on the crystal's structure and ground state.", "The crystal lies 54 meV per atom above another structure of this formula, one built by analogy with a form of LaCuTeSe, in space group P2_1/c."]}, "run_times": {"this_property": ["r²SCAN single point, 2 runs (8 atoms): 7 s (49 k-points) and 14 s (200 k-points) on 4 vCPUs (Intel Xeon).", "r²SCAN single point with band energies, 2 runs (8 atoms, 49 k-points): 13 s (bands at 20 k-points) and 19 s (bands at 57 k-points) on 4 vCPUs (Intel Xeon).", "r²SCAN+SOC single point with band energies (8 atoms, 49 k-points, with a search for the band edges over many further k-points): 14 s on 16 vCPUs (Intel Xeon).", "Together these used 7.3 vCPU-minutes."]}}